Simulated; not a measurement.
{"formula": "Ba2SrIn2", "space_group": "P-3m1", "property": "orbital make-up of the electronic states", "method": {"name": "r²SCAN, with Löwdin's projections of the states", "program": "our DFT code", "known_error": "In our tests on 61 crystals, our DFT code and VASP agreed within 0.05 eV on a centre and 1 point on a share nine times in ten, but another choice of orbitals often changes a share by 10 to 60% of itself, and typically moves a centre by 0.1 eV, or by 0.3 for an early metal's d and 0.7 for a metal's p."}, "notes": ["Our DFT code projects the states on free atoms' orbitals, made orthogonal by Löwdin's method, and our own script averages over energy, so counts and shares are approximate.", "A shell's centre is the mean energy of the middle 80% of its filled states, over all its element's atoms, and its marks are the means around their 10% and 90% points. Its count includes its share of the bonds, so a formally empty shell has one too.", "Energies are from the Fermi level, and states are counted down to −17 eV. A shell may have gaps between its marks, so its centre is a mean and needn't be a level. Weight in a distant band can pull a mark far out, and the centre too.", "Densities of states are of both spins, and are converged to about 5%, except beside narrow peaks and in dips. Those at the Fermi level are averaged over about 0.1 eV, so beside a steep edge they take in its tail.", "The rest of the states lies in shells that aren't named, such as most elements' outer s, or in no orbital, as between the atoms. Most metals' empty p shells aren't projected on, so their neighbours' counts and shares take in part of that weight.", "The empty d shells of Ba and Sr are projected on for the shares, and not for the counts.", "The d shells of Ba and Sr are wide enough to take in part of the neighbours' states, so their weight at the Fermi level can be too high.", "These states are calculated without spin–orbit coupling, which would split Ba 5p and In 5p."], "caution": "The crystal's structure or ground state is in some doubt; see the notes after the results.", "values": {"filled_shells": {"Ba 5p": {"electrons_per_atom": 6.0, "centre_eV": -14.54, "lower_mark_eV": -14.9, "upper_mark_eV": -14.4}, "In 5s": {"electrons_per_atom": 1.7, "centre_eV": -5.2, "lower_mark_eV": -6.1, "upper_mark_eV": -3.3}, "In 5p": {"electrons_per_atom": 2.9, "centre_eV": -1.19, "lower_mark_eV": -3.3, "upper_mark_eV": -0.4}}, "states_at_the_fermi_level_per_eV_per_atom": 0.27, "mean_states_per_eV_per_atom_in_ranges_from_the_fermi_level": {"−1.5 to 0 eV": 0.8, "−0.3 to 0 eV": 0.46, "0 to 0.3 eV": 0.87, "0 to 1.5 eV": 0.95}, "shares_at_the_fermi_level_percent": {"Ba 5d": 47, "In 5p": 31, "Sr 4d": 10, "In 5s": 4, "the rest": 9}, "states_at_the_fermi_level_per_eV_per_atom_of_its_element": {"Ba 5d": 0.31, "Sr 4d": 0.13, "In 5s": 0.025, "In 5p": 0.21}}, "structure": {"cell": {"a": 5.759, "c": 7.502}, "sites": [["Ba", "2d", "1/3", "2/3", 0.3382], ["Sr", "1a", 0, 0, 0], ["In", "2d", "1/3", "2/3", 0.8607]], "relaxed_in": "r²SCAN", "starting_structure": "a calculated one from the Alexandria database"}, "ground_state": {"method": "r²SCAN", "program": "our DFT code", "energy_above_hull_meV_per_atom": 54, "magnetic_order": "antiferromagnetic"}, "notes_on_the_results": {"notes": ["Within 1.5 eV of the Fermi level the density of states, per eV and atom and averaged over about 0.1 eV, is highest (1.36) at −1.10 eV. It stays above half of that from −1.43 to −0.78 eV. Within 1.5 eV of the Fermi level it is lowest (0.20) at −0.05 eV.", "The remaining notes are on the crystal's structure and ground state.", "Another structure of this formula, one from Alexandria in space group C2/m, lies 33 meV per atom below the crystal.", "Only some starts reach its moments, and DFT often gives such a metal moments that the real one lacks, so this one's may not be real."]}, "run_times": {"this_property": ["Our DFT code, r²SCAN single point with density of states, 4 runs (5 atoms, 245 k-points, 1,521-point k-mesh for the density of states, spin-polarised): 61 s to 1.9 min each on 16 vCPUs (Intel Xeon), summing to 5.5 min.", "Of these, the runs added for the analysis of the shells (methods run: r²SCAN) used 46 vCPU-minutes.", "Of these, the runs added for the analysis of the Fermi level (methods run: r²SCAN) used 43 vCPU-minutes.", "A calculation may also rest on runs that weren't added for it."]}}